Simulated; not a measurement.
{"formula": "Ba4Ru3O10", "space_group": "Cmce", "property": "orbital make-up of the electronic states", "method": {"name": "r²SCAN, with Löwdin's projections of the states", "program": "our DFT code", "known_error": "In our tests on 61 crystals, our DFT code and VASP agreed within 0.05 eV on a centre and 1 point on a share nine times in ten, but another choice of orbitals often changes a share by 10 to 60% of itself, and typically moves a centre by 0.1 eV, or by 0.3 for an early metal's d and 0.7 for a metal's p."}, "notes": ["Our DFT code projects the states on free atoms' orbitals, made orthogonal by Löwdin's method, and our own script averages over energy, so counts and shares are approximate.", "A shell's centre is the mean energy of the middle 80% of its filled states, over all its element's atoms, and its marks are the means around their 10% and 90% points. Its count includes its share of the bonds, so a formally empty shell has one too.", "What a shell has below the lowest energy that is counted, as in the 2s bands of N, O and F, is left out, so its count can be short.", "Energies are from the valence-band top, and states are counted down to −12 eV, or −17 for Ba 5p. A shell may have gaps between its marks, so its centre is a mean and needn't be a level. Weight in a distant band can pull a mark far out, and the centre too.", "The shares of the highest filled and the lowest empty state are means over any states that are degenerate with them. Those within 0.3 eV can differ, since a flatter band nearby can outweigh that state.", "The rest of the states lies in shells that aren't named, such as most elements' outer s, or in no orbital, as between the atoms. Most metals' empty p shells aren't projected on, so their neighbours' counts and shares take in part of that weight.", "The empty d shell of Ba is projected on for the shares, and not for the counts.", "The d shell of Ba is wide enough to take in part of the neighbours' states, so its weight in the filled states can be too high.", "These states are calculated without spin–orbit coupling, which would split Ba 5p.", "The remaining notes are on the crystal's structure and ground state.", "r²SCAN can choose the wrong magnetic order, or give one to a crystal that really has none."], "caution": "The crystal's structure or ground state is in some doubt; see the notes after the results.", "values": {"filled_shells": {"Ba 5p": {"electrons_per_atom": 5.9, "centre_eV": -12.31, "lower_mark_eV": -12.7, "upper_mark_eV": -11.2}, "Ru 4d": {"electrons_per_atom": 5.9, "centre_eV": -3.82, "lower_mark_eV": -6.8, "upper_mark_eV": -0.2}, "O 2p": {"electrons_per_atom": 5.0, "centre_eV": -3.85, "lower_mark_eV": -6.2, "upper_mark_eV": -1.7}}, "shares_within_0.3_eV_of_the_valence_band_top_percent": {"Ru 4d": 68, "O 2p": 28, "Ba 5d": 3, "the rest": 2}, "shares_within_0.3_eV_of_the_conduction_band_bottom_percent": {"Ru 4d": 61, "O 2p": 32, "Ba 5d": 4, "the rest": 3}, "shares_of_the_highest_filled_state_percent": {"Ru 4d": 65, "O 2p": 32, "Ba 5d": 1, "the rest": 2}, "shares_of_the_lowest_empty_state_percent": {"Ru 4d": 64, "O 2p": 28, "Ba 5d": 6, "the rest": 2}}, "structure": {"cell": {"a": 5.779, "b": 13.271, "c": 13.104}, "sites": [["Ba", "8f", 0, 0.0352, 0.3619], ["Ba", "8f", 0, 0.2385, 0.111], ["Ru", "4a", 0, 0, 0], ["Ru", "8f", 0, 0.1241, 0.8509], ["O", "8e", 0.25, 0.3776, 0.25], ["O", "8f", 0, 0.0338, 0.1533], ["O", "8f", 0, 0.2319, 0.3537], ["O", "16g", 0.2295, 0.1114, 0.9638]], "relaxed_in": "r²SCAN", "starting_structure": "a calculated one from the Materials Project"}, "ground_state": {"method": "r²SCAN", "program": "our DFT code", "energy_above_hull_meV_per_atom": 0, "magnetic_order": "antiferromagnetic"}, "notes_on_the_results": {"notes": ["The highest energy at which Ba 5p holds most of the states is −11.96 eV, and the next band begins 4.65 eV above that.", "The remaining notes are on the crystal's structure and ground state.", "Without a U, the gap in r²SCAN of a compound with moments on an open d shell can be several times too narrow.", "The ground state leaves out spin–orbit coupling, which is strong on Ru, and can change or remove the moments, and with them the order and any gap."]}, "run_times": {"this_property": ["Our DFT code, r²SCAN single point with density of states, 2 runs (34 atoms, 108 k-points, 605-point k-mesh for the density of states, spin-polarised): 4.3 to 4.4 min each on 16 vCPUs (AMD EPYC).", "Of these, the runs added for the analysis of the shells used 69 vCPU-minutes.", "Of these, the runs added for the analysis of the band edges used 71 vCPU-minutes."]}}